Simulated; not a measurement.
{"formula": "BaAg2CuV2O8", "space_group": "P-1", "property": "effective masses", "method": {"name": "r²SCAN without spin–orbit coupling or phonons, as the bare bands' conductivity masses, averaged over each edge's carriers at 300 K", "program": "The DFT code and BoltzTraP2 26.3.1", "known_error": "We have no test on magnets or on bands as narrow as its electrons' and holes', whose masses depend strongly on the functional, and whose real carriers often hop as small polarons."}, "notes": ["A carrier's mass is the harmonic mean over directions.", "The distance to the next band is the least at one k-point, among the states within 0.1 eV of the edge.", "The moments are held in their order, which a real crystal may have lost at 300 K. Another order, even of nearly the same energy, can halve or double a heavy mass.", "Values are capped at 50 mₑ. A heavier mass is only rough, and the interpolation's noise can make it far too light.", "The remaining notes are on the crystal's structure and ground state.", "r²SCAN binds monovalent Cu in oxides too weakly against divalent Cu and the metal, by about 0.1 eV for each Cu atom in our test against measurement. So it makes Cu₂O unstable against CuO and Cu, though the real one is stable.", "r²SCAN can choose the wrong magnetic order, or give one to a crystal that really has none."], "caution": "Some of these results are doubtful; see the notes after them.", "structure": {"cell": {"a": 5.396, "b": 5.629, "c": 14.25, "alpha": 95.94, "beta": 90.85, "gamma": 117.09}, "sites": [["Ag", "2i", 0.2887, 0.5939, 0.0906], ["Ag", "2i", 0.3328, 0.6789, 0.5906], ["Ba", "2i", 0.0527, 0.0715, 0.7521], ["Cu", "1a", 0, 0, 0], ["Cu", "1b", 0, 0, 0.5], ["V", "2i", 0.3344, 0.6741, 0.3723], ["V", "2i", 0.3713, 0.7428, 0.875], ["O", "2i", 0.0746, 0.7512, 0.4153], ["O", "2i", 0.1831, 0.4551, 0.9242], ["O", "2i", 0.2586, 0.3542, 0.3902], ["O", "2i", 0.2811, 0.992, 0.9171], ["O", "2i", 0.2692, 0.1498, 0.1071], ["O", "2i", 0.2848, 0.6697, 0.7583], ["O", "2i", 0.3344, 0.0931, 0.5786], ["O", "2i", 0.3484, 0.7085, 0.2558]], "relaxed_in": "r²SCAN", "starting_structure": "a calculated one from the Materials Project"}, "values": {"electron_mass_mₑ": "over 50", "electron_masses_by_direction_mₑ": {"along a": 23, "at 4° from the normal to the ac plane": "over 50", "at 3° from the normal to the ab plane": "over 50"}, "electron_density_of_states_mass_mₑ": 15, "effective_density_of_conduction_states_at_300_K_per_cm3": 1.4e+21, "distance_to_the_next_conduction_band_of_its_spin_eV": 0.18, "hole_mass_mₑ": 17, "hole_masses_by_direction_mₑ": {"at 5° from the normal to the bc plane": 7.8, "at 2° from b": 24, "at 2° from the normal to the ab plane": "over 50"}, "hole_density_of_states_mass_mₑ": 12, "effective_density_of_valence_states_at_300_K_per_cm3": 1.1e+21, "distance_to_the_next_valence_band_of_its_spin_eV": 0.02}, "ground_state": {"method": "r²SCAN", "program": "dft", "energy_above_hull_meV_per_atom": 13, "magnetic_order": "antiferromagnetic"}, "notes_on_the_results": {"notes": ["Electrons: 23.2 mₑ along a, 350 at 4° from the normal to the ac plane and 1400 at 3° from the normal to the ab plane, with a harmonic mean of 64. Their density-of-states mass, with all bands and valleys, is 14.9 mₑ. At the edge's own wavevector, the next band of its spin lies 0.20 eV higher. Among the states within 0.1 eV of the edge, that vertical distance falls to about 0.18 eV.", "Holes: 7.80 mₑ at 5° from the normal to the bc plane, 24.4 at 2° from b and 170 at 2° from the normal to the ab plane, with a harmonic mean of 17.1. Their density-of-states mass, with all bands and valleys, is 12.3 mₑ. At the edge's own wavevector, the next band of its spin lies 0.09 eV lower. Among the states within 0.1 eV of the edge, that vertical distance falls to about 0.02 eV.", "The gap of these bands, 1.15 eV, is well under HSE06's, 3.11, but HSE06 can overstate the gaps of such compounds, so either may be the nearer.", "The magnetic cell is twice as large as the crystal's primitive cell. That folds the bands, so the next band can be the same one, brought from another wavevector.", "The remaining notes are on the crystal's structure and ground state.", "Without a U, the gap in r²SCAN of a compound with moments on an open d shell can be several times too narrow."]}, "run_times": {"this_property": ["r²SCAN single point with band energies, 9 runs (56 atoms, 64 k-points, spin-polarised): from 1.8 min (bands at 2 k-points) to 7.3 min (bands at 160 k-points) on 16 vCPUs (AMD EPYC), summing to 35 min.", "BoltzTraP2, band interpolation and Boltzmann transport (56 atoms, 22 bands, 309 irreducible k-points): 10 s on 4 vCPUs (AMD EPYC).", "Together these used 9.4 vCPU-hours."]}}